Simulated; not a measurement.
{"formula": "La3BiNSe", "space_group": "P2_1/m", "property": "plasma frequency and Fermi velocity", "method": {"name": "r²SCAN+rVV10", "program": "The DFT code and BoltzTraP2 26.3.1", "known_error": "In our tests on 28 metals, its plasma frequencies missed the measured ones by 13% in the median and were mostly too high, most of all in the magnets Fe and FeSn, at 1.7 and 2.6 times the measured."}, "notes": ["BoltzTraP2 interpolated the bands from 432 irreducible k-points. The sums over the Fermi surface are at 300 K, without spin–orbit coupling. The plasma frequency is Drude's, unscreened. All electrons are taken to have one mean free path λ, which isn't calculated. Correlations that make electrons heavier are left out."], "values": {"plasma_frequency_eV": 2.03, "rms_fermi_velocity_1e5_m_per_s": 3.12, "resistivity_times_mean_free_path_1e-16_ohm_m2": 39.7, "lowest_plasma_frequency_eV": 1.72, "highest_plasma_frequency_eV": 2.33, "resistivity_times_mean_free_path_along_best_axis_1e-16_ohm_m2": 31.9, "resistivity_times_mean_free_path_along_worst_axis_1e-16_ohm_m2": 51.7}, "structure": {"cell": {"a": 9.17, "b": 4.342, "c": 9.555, "beta": 101.76}, "sites": [["La", "2e", 0.0778, 0.25, 0.3277], ["La", "2e", 0.3382, 0.25, 0.9812], ["La", "2e", 0.6032, 0.25, 0.3406], ["Bi", "2e", 0.6788, 0.25, 0.7189], ["N", "2e", 0.5875, 0.25, 0.1036], ["Se", "2e", 0.1519, 0.25, 0.6494]], "relaxed_in": "r²SCAN+rVV10", "starting_structure": "a calculated one from the Alexandria database"}, "ground_state": {"method": "r²SCAN+rVV10", "program": "dft", "energy_above_hull_meV_per_atom": 117, "magnetic_order": "none"}, "notes_on_the_results": {"notes": ["The plasma frequency is 2.33 eV along b, 2.00 normal to the bc plane and 1.72 along c, with a root mean square of 2.03. On their own k-mesh, these sums have 0.50 states per eV and atom at the Fermi level.", "The resistivity times λ is 31.9 × 10⁻¹⁶ Ω m² along b, 40.2 at 6° from the normal to the bc plane and 51.7 at 6° from c, with a harmonic mean of 39.7."]}, "run_times": {"this_property": ["r²SCAN+rVV10 single point with band energies, 5 runs (12 atoms, 140 k-points): from 18 s (bands at 64 k-points) to 50 s (bands at 432 k-points) on 16 vCPUs, summing to 2.4 min.", "BoltzTraP2, band interpolation and Boltzmann transport, 3 runs (12 atoms, 3 bands): from 2 s (64 irreducible k-points) to 3 s (160 irreducible k-points) on 4 vCPUs (Intel Xeon), summing to 7 s.", "Together these used 38 vCPU-minutes."]}}